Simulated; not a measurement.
{"formula": "Zr6TiBi2", "space_group": "P-62m", "property": "orbital make-up of the electronic states", "method": {"name": "r²SCAN, with Löwdin's projections of the states", "program": "our DFT code", "known_error": "In our tests on 61 crystals, our DFT code and VASP agreed within 0.05 eV on a centre and 1 point on a share nine times in ten, but another choice of orbitals often changes a share by 10 to 60% of itself, and typically moves a centre by 0.1 eV, or by 0.3 for an early metal's d and 0.7 for a metal's p."}, "notes": ["Our DFT code projects the states on free atoms' orbitals, made orthogonal by Löwdin's method, and our own script averages over energy, so counts and shares are approximate.", "A shell's centre is the mean energy of the middle 80% of its filled states, over all its element's atoms, and its marks are the means around their 10% and 90% points. Its count includes its share of the bonds, so a formally empty shell has one too.", "Energies are from the Fermi level, and states are counted down to −17 eV. A shell may have gaps between its marks, so its centre is a mean and needn't be a level. Weight in a distant band can pull a mark far out, and the centre too.", "Densities of states are of both spins, and are converged to about 5%, except beside narrow peaks and in dips. Those at the Fermi level are averaged over about 0.1 eV, so beside a steep edge they take in its tail.", "The rest of the states lies in shells that aren't named, such as most elements' outer s, or in no orbital, as between the atoms. Most metals' empty p shells aren't projected on, so their neighbours' counts and shares take in part of that weight.", "These states are calculated without spin–orbit coupling, which would split Bi 6p."], "structure": {"cell": {"a": 7.842, "c": 3.926}, "sites": [["Zr", "3f", 0.3948, 0, 0], ["Zr", "3g", 0.7596, 0, 0.5], ["Ti", "1a", 0, 0, 0], ["Bi", "2d", "1/3", "2/3", 0.5]], "relaxed_in": "r²SCAN", "starting_structure": "a calculated one from the Open Quantum Materials Database"}, "values": {"filled_shells": {"Zr 4d": {"electrons_per_atom": 3.1, "centre_eV": -1.63, "lower_mark_eV": -3.9, "upper_mark_eV": -0.5}, "Ti 3d": {"electrons_per_atom": 3.0, "centre_eV": -1.41, "lower_mark_eV": -2.2, "upper_mark_eV": -0.6}, "Bi 6s": {"electrons_per_atom": 1.6, "centre_eV": -11.84, "lower_mark_eV": -12.3, "upper_mark_eV": -10.1}, "Bi 6p": {"electrons_per_atom": 3.7, "centre_eV": -3.58, "lower_mark_eV": -4.9, "upper_mark_eV": -1.5}}, "states_at_the_fermi_level_per_eV_per_atom": 0.51, "mean_states_per_eV_per_atom_in_ranges_from_the_fermi_level": {"−1.5 to 0 eV": 0.97, "−0.3 to 0 eV": 0.55, "0 to 0.3 eV": 0.99, "0 to 1.5 eV": 0.94}, "shares_at_the_fermi_level_percent": {"Zr 4d": 77, "Ti 3d": 14, "Bi 6p": 3, "the rest": 6}, "states_at_the_fermi_level_per_eV_per_atom_of_its_element": {"Zr 4d": 0.59, "Ti 3d": 0.67, "Bi 6s": 0.003, "Bi 6p": 0.063}}, "ground_state": {"method": "r²SCAN", "program": "our DFT code", "energy_above_hull_meV_per_atom": 0, "magnetic_order": "none"}, "notes_on_the_results": {"notes": ["Within 1.5 eV of the Fermi level the density of states, per eV and atom and averaged over about 0.1 eV, is highest (1.76) at the lower end of that range. Within 1.5 eV of the Fermi level it is lowest (0.47) at −0.05 eV."]}, "run_times": {"this_property": ["Our DFT code, r²SCAN single point with density of states (9 atoms, 324 k-points, 1,700-point k-mesh for the density of states): 25 s on 16 vCPUs (AMD EPYC)."]}}